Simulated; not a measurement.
{"material": "amorphous SiO₂/largely crystalline HfO₂ with an oxide layer of 75% In and 25% Ge", "family": "dipole layers between amorphous silica and largely crystalline hafnia", "design": {"dopant": "Ge", "codopant": "In", "share": 75}, "added_cations_1e14_per_cm2": {"Ge": 1.81, "In": 5.44}, "method": "Learned potentials made this structure. NEP89 quenched the two films, and PET-MAD relaxed them, and then, with every mass set to 25 u, melted the middle of the stack at 5000 K, held it at 3200 K for 4.5 ps, cooled it to 1400 K in 9 ps and then to 100 K, and relaxed it. r²SCAN at 500 eV (PAW, Γ point, dipole correction) then relaxed it for up to 12 steps, towards 0.12 eV/Å. Atoms tagged 0 stayed where the potentials put them, and those tagged 2 moved as one body. The undoped stacks' and crystalline oxides' values were calculated beforehand in the DFT code, with the same PAW files. A threshold shift is the vacuum step of a blank, which is the same stack with a layer of HfO₂, less this stack's.", "check_against_measurements": "This method missed its check: for six elements, differences between mean shifts were 0.32 V off, where 0.25 was allowed and predicting no change gives 0.44. That supports a large change's direction, and not its size. The other quantities are unchecked. No measured shift was compared for Ge. No measured shift was compared for In.", "limits": "There is no silicon channel, gate metal or fixed charge, and the layer was put at the interface by hand. The potentials have no explicit long-range electrostatics. PET-MAD's energies favour large dipoles more than r²SCAN's do, so it probably exaggerates differences between layers. The slab's free faces can set its gap. The melt's height is fixed by an assumed volume for each oxide, which the added thickness mostly repeats.", "note": "This is one small glass. Its step scatters from glass to glass by 0.6 to 1.2 V, depending on the layer, so only the mean of many is a prediction. A state's shares are as the DFT code divides it among the atoms, and another division would give other shares.", "zero_of_the_shifts": "The blank only adds HfO₂ to HfO₂, which should shift nothing, yet its vacuum step lies 0.26 ± 0.05 V from that of the stack with no layer, for an unknown cause. So the zero of these shifts is unsure by about that much, and those from the blank were mostly more negative than the measured ones. This layer's mean shift is negative from the blank and positive from the stack with no layer, so the calculation doesn't show which way it moves a threshold.", "threshold_shift_of_all_cells_V": {"mean": -0.143, "standard_error": 0.076, "cells": 127, "mean_from_the_stack_with_no_layer": 0.118}, "r2SCAN": {"vacuum_step_hafnia_less_silica_eV": -1.588, "slab_gap_eV": 3.198, "highest_filled_state_shares": {"Si": 0.01, "O": 0.95, "Hf": 0.02, "Ge": 0.0, "In": 0.02}, "lowest_empty_state_shares": {"Si": 0.03, "O": 0.57, "Hf": 0.04, "Ge": 0.08, "In": 0.28}, "threshold_shift_V": 0.048, "largest_force_left_eV_per_angstrom": 0.528, "dopants": {"Ge": {"effective_coordination_number": 3.95, "oxygen_bond_angstrom": 1.767, "share_of_its_oxygens_on_Si": 0.12, "share_of_its_oxygens_on_Hf": 0.75}, "In": {"effective_coordination_number": 4.63, "oxygen_bond_angstrom": 2.124, "share_of_its_oxygens_on_Si": 0.38, "share_of_its_oxygens_on_Hf": 0.67}}, "Si_O_Si_bridges": 43, "oxygens_on_one_Si": 10, "O_O_bonds": 0}, "structure_from_the_learned_potentials": {"cell_angstrom": [10.5, 10.5, 29.0], "elements": "Si O Si O O O O Si Si Si O Si Si O O O O O Si O O O Si Si O O Si O O Si Si O Si O O O O O Si O O Si O O O O O Si Si O O O O Si Si O O O O O O Si Si O O O O Si O Si O O O Hf Hf O Hf Hf O Hf Hf O O O O O O O O O Hf Hf Hf O O O O O O O Hf Hf Hf Hf O O O O Hf O O O Hf O O Hf O O O O O Hf O O O O O Hf O O O O Hf O Hf Hf Hf Hf O O O O O Hf O O O O O O Ge In In Ge O In O O O O In O In In O", "tags": "111110010000110110011101010101100001001110000101001011000001110010111011222111211211211111222111121211121212111112122212112122121112111112111221111111111111111111111", "positions_angstrom": [[6.516, 6.565, 9.742], [0.508, 8.409, 11.432], [5.579, 6.375, 13.813], [9.213, 4.91, 14.525], [7.011, 0.533, 9.294], [4.228, 0.771, 5.966], [3.615, 0.023, 8.32], [0.208, 5.252, 9.632], [8.544, 1.323, 6.082], [1.654, 8.799, 6.586], [7.317, 7.693, 6.063], [6.32, 3.353, 6.118], [7.628, 8.035, 12.352], [7.452, 2.948, 9.918], [10.498, 6.438, 8.507], [7.364, 7.533, 10.792], [9.202, 4.779, 9.963], [3.289, 8.769, 6.417], [4.272, 9.977, 6.936], [3.658, 1.124, 12.397], [0.404, 0.561, 12.234], [5.065, 7.06, 17.656], [1.027, 1.058, 5.797], [6.39, 2.033, 9.12], [3.034, 5.487, 7.983], [5.017, 1.948, 10.016], [7.544, 6.204, 6.706], [2.57, 7.324, 10.073], [8.376, 9.32, 7.946], [4.88, 4.822, 11.408], [8.687, 3.491, 10.773], [3.107, 3.1, 7.092], [0.102, 6.146, 6.927], [7.594, 2.522, 5.533], [7.888, 10.376, 5.666], [4.64, 6.826, 15.046], [9.104, 5.886, 6.399], [1.35, 9.315, 8.128], [0.208, 1.064, 10.736], [7.105, 1.855, 17.267], [0.787, 5.802, 11.032], [2.081, 4.222, 7.627], [1.308, 1.248, 7.403], [0.946, 4.78, 6.62], [2.177, 1.953, 5.019], [9.971, 2.497, 10.793], [8.712, 1.345, 7.726], [4.998, 1.756, 11.651], [7.343, 9.203, 6.666], [6.665, 4.953, 6.125], [4.752, 3.361, 12.102], [1.139, 9.95, 5.539], [6.347, 1.175, 12.211], [3.541, 6.24, 9.354], [8.544, 0.18, 8.85], [5.803, 9.532, 7.058], [6.145, 2.661, 7.596], [0.892, 7.412, 6.278], [7.179, 6.339, 8.284], [7.535, 2.781, 14.62], [1.174, 4.058, 9.01], [7.886, 4.12, 13.846], [2.012, 0.276, 8.514], [4.918, 3.121, 5.281], [4.617, 5.761, 12.683], [10.025, 1.533, 5.437], [1.618, 0.93, 9.933], [1.57, 7.193, 11.382], [6.265, 5.217, 10.662], [3.613, 2.255, 5.792], [4.99, 7.007, 9.317], [9.66, 0.071, 9.962], [2.023, 9.537, 22.132], [9.029, 7.866, 23.262], [0.29, 5.429, 21.654], [8.254, 3.869, 12.294], [9.069, 2.504, 21.088], [7.315, 0.362, 18.83], [9.038, 4.44, 22.16], [3.851, 5.357, 17.786], [5.658, 7.654, 19.5], [7.28, 6.621, 23.39], [0.532, 0.935, 16.946], [7.369, 0.945, 20.862], [5.527, 1.473, 22.837], [0.275, 6.13, 19.671], [9.658, 7.148, 17.507], [7.312, 6.228, 19.688], [0.711, 6.301, 15.378], [2.281, 7.161, 12.822], [3.77, 0.138, 22.669], [7.271, 0.137, 22.681], [5.526, 7.874, 23.256], [8.829, 1.957, 19.097], [3.789, 3.485, 20.639], [3.535, 9.116, 15.53], [5.59, 9.724, 17.935], [3.782, 9.06, 23.972], [0.302, 8.723, 19.859], [9.03, 1.47, 22.852], [0.354, 0.115, 18.908], [10.106, 9.365, 12.877], [3.88, 0.211, 18.876], [3.79, 5.432, 21.652], [3.837, 6.076, 19.719], [2.029, 1.474, 22.834], [7.263, 8.847, 19.715], [2.018, 6.967, 21.456], [7.599, 3.534, 18.361], [3.675, 0.939, 20.838], [5.524, 1.508, 19.283], [2.209, 6.776, 17.692], [2.029, 2.546, 21.027], [5.54, 4.446, 22.149], [9.127, 4.528, 17.794], [0.269, 0.136, 22.679], [5.52, 6.966, 21.45], [3.779, 6.619, 23.393], [0.652, 3.784, 16.206], [0.275, 9.056, 23.981], [3.95, 8.768, 19.831], [5.534, 8.534, 16.192], [7.269, 9.058, 23.981], [5.698, 4.229, 17.843], [2.039, 4.444, 22.151], [0.28, 6.615, 23.399], [7.266, 3.546, 20.455], [7.294, 5.43, 21.652], [0.274, 3.5, 20.661], [3.723, 1.32, 17.141], [9.061, 9.836, 18.376], [5.528, 9.538, 22.12], [2.078, 2.577, 17.173], [1.942, 1.696, 19.052], [0.416, 5.456, 17.771], [9.033, 7.779, 19.381], [5.481, 2.495, 21.063], [2.026, 7.869, 23.261], [3.476, 3.928, 16.33], [5.949, 10.203, 14.985], [0.193, 0.942, 20.814], [9.032, 6.962, 21.454], [9.023, 9.533, 22.135], [2.146, 7.811, 19.474], [1.414, 4.115, 13.377], [8.932, 7.488, 13.267], [7.306, 7.844, 15.943], [2.1, 9.655, 18.455], [6.273, 7.71, 13.177], [3.679, 4.965, 10.37], [0.5, 0.4, 15.273], [2.373, 7.607, 14.791], [7.374, 0.801, 13.942], [0.476, 4.641, 14.703], [8.097, 9.604, 12.407], [5.31, 2.615, 16.464], [4.681, 2.241, 14.565], [2.046, 4.26, 18.37], [0.759, 9.187, 14.664], [6.747, 5.27, 14.115], [9.045, 7.033, 15.433], [9.422, 0.362, 14.481], [3.967, 0.296, 14.453], [3.017, 2.921, 13.569], [1.945, 1.371, 14.833]]}, "structure_after_r2SCAN": {"cell_angstrom": [10.5, 10.5, 29.0], "elements": "Si O Si O O O O Si Si Si O Si Si O O O O O Si O O O Si Si O O Si O O Si Si O Si O O O O O Si O O Si O O O O O Si Si O O O O Si Si O O O O O O Si Si O O O O Si O Si O O O Hf Hf O Hf Hf O Hf Hf O O O O O O O O O Hf Hf Hf O O O O O O O Hf Hf Hf Hf O O O O Hf O O O Hf O O Hf O O O O O Hf O O O O O Hf O O O O Hf O Hf Hf Hf Hf O O O O O Hf O O O O O O Ge In In Ge O In O O O O In O In In O", "tags": "111110010000110110011101010101100001001110000101001011000001110010111011222111211211211111222111121211121212111112122212112122121112111112111221111111111111111111111", "positions_angstrom": [[6.473, 6.457, 9.725], [0.543, 8.32, 11.425], [5.546, 6.156, 13.778], [9.215, 4.682, 14.392], [7.006, 0.495, 9.274], [4.228, 0.771, 5.966], [3.615, 0.023, 8.32], [0.215, 5.242, 9.622], [8.544, 1.323, 6.082], [1.654, 8.799, 6.586], [7.317, 7.693, 6.063], [6.32, 3.353, 6.118], [7.562, 7.878, 12.35], [7.529, 2.908, 9.792], [10.498, 6.438, 8.507], [7.29, 7.386, 10.81], [9.217, 4.753, 9.953], [3.289, 8.769, 6.417], [4.272, 9.977, 6.936], [3.842, 0.644, 12.061], [0.385, 0.437, 12.21], [5.314, 6.909, 17.388], [1.027, 1.058, 5.797], [6.418, 2.002, 9.068], [3.034, 5.487, 7.983], [5.031, 1.94, 9.896], [7.544, 6.204, 6.706], [2.593, 7.297, 10.106], [8.376, 9.32, 7.946], [4.814, 4.641, 11.321], [8.712, 3.431, 10.703], [3.107, 3.1, 7.092], [0.102, 6.146, 6.927], [7.594, 2.522, 5.533], [7.888, 10.376, 5.666], [4.645, 6.467, 15.077], [9.104, 5.886, 6.399], [1.35, 9.315, 8.128], [0.224, 1.021, 10.737], [7.388, 1.583, 16.953], [0.798, 5.75, 11.032], [2.081, 4.222, 7.627], [1.308, 1.248, 7.403], [0.946, 4.78, 6.62], [2.177, 1.953, 5.019], [10.002, 2.458, 10.814], [8.712, 1.345, 7.726], [5.04, 1.582, 11.501], [7.343, 9.203, 6.666], [6.665, 4.953, 6.125], [4.599, 3.17, 11.978], [1.139, 9.95, 5.539], [6.533, 1.273, 11.986], [3.522, 6.212, 9.356], [8.544, 0.18, 8.85], [5.803, 9.532, 7.058], [6.145, 2.661, 7.596], [0.892, 7.412, 6.278], [7.179, 6.339, 8.284], [7.457, 2.638, 14.515], [1.17, 4.045, 8.997], [7.86, 3.966, 13.742], [2.012, 0.276, 8.514], [4.918, 3.121, 5.281], [4.592, 5.512, 12.668], [10.025, 1.533, 5.437], [1.623, 0.921, 9.933], [1.612, 7.111, 11.415], [6.195, 5.069, 10.584], [3.613, 2.255, 5.792], [4.974, 6.947, 9.311], [9.655, 0.051, 9.963], [2.264, 9.317, 21.778], [9.27, 7.646, 22.908], [0.531, 5.209, 21.3], [8.189, 3.759, 12.198], [9.306, 2.301, 20.746], [7.565, 0.164, 18.509], [9.279, 4.22, 21.806], [4.12, 5.211, 17.25], [5.883, 7.479, 19.199], [7.52, 6.401, 23.036], [0.693, 0.789, 16.728], [7.606, 0.751, 20.527], [5.768, 1.254, 22.483], [0.605, 5.9, 19.32], [9.851, 6.947, 17.263], [7.54, 6.038, 19.358], [0.699, 6.025, 15.186], [2.302, 7.043, 12.86], [4.011, -0.082, 22.315], [7.512, -0.082, 22.327], [5.767, 7.654, 22.902], [9.043, 1.785, 18.77], [4.029, 3.278, 20.301], [3.698, 8.927, 15.202], [5.78, 9.556, 17.654], [4.022, 8.84, 23.618], [0.576, 8.493, 19.541], [9.27, 1.25, 22.499], [0.621, -0.121, 18.609], [10.08, 9.231, 12.818], [4.098, 0.031, 18.556], [4.031, 5.212, 21.299], [4.007, 5.864, 19.302], [2.269, 1.254, 22.481], [7.484, 8.672, 19.402], [2.259, 6.747, 21.102], [7.794, 3.319, 18.014], [3.929, 0.747, 20.502], [5.775, 1.346, 18.934], [2.421, 6.641, 17.166], [2.271, 2.341, 20.695], [5.781, 4.226, 21.796], [9.297, 4.359, 17.485], [0.509, -0.084, 22.326], [5.761, 6.746, 21.096], [4.02, 6.399, 23.039], [0.751, 3.505, 15.937], [0.516, 8.836, 23.627], [4.16, 8.575, 19.534], [5.657, 8.429, 15.922], [7.51, 8.839, 23.627], [5.88, 3.988, 17.336], [2.28, 4.224, 21.797], [0.521, 6.395, 23.045], [7.49, 3.358, 20.102], [7.535, 5.21, 21.298], [0.518, 3.293, 20.303], [3.956, 1.193, 16.844], [9.317, 9.628, 18.11], [5.769, 9.319, 21.766], [2.274, 2.348, 16.838], [2.188, 1.489, 18.735], [0.617, 5.22, 17.435], [9.254, 7.616, 19.089], [5.719, 2.286, 20.728], [2.266, 7.649, 22.907], [3.546, 3.8, 15.762], [6.026, 10.128, 14.799], [0.426, 0.742, 20.476], [9.273, 6.743, 21.1], [9.264, 9.313, 21.781], [2.405, 7.568, 19.104], [1.426, 3.874, 13.15], [8.907, 7.314, 13.157], [7.439, 7.761, 15.738], [2.357, 9.438, 18.09], [6.198, 7.545, 13.201], [3.605, 4.907, 10.331], [0.584, 0.317, 15.044], [2.336, 7.434, 14.887], [7.432, 0.665, 13.708], [0.474, 4.391, 14.462], [8.036, 9.447, 12.378], [5.641, 2.253, 16.06], [4.795, 1.96, 14.249], [2.343, 4.093, 17.928], [0.795, 9.067, 14.553], [6.765, 5.124, 14.068], [9.106, 6.81, 15.278], [9.457, 0.283, 14.374], [3.985, 0.063, 14.035], [3.226, 3.116, 13.733], [2.073, 1.243, 14.646]]}, "run_times": ["melt and quench of 2 cells with the learned potential PET-MAD, 64 runs (165 atoms): 2,403 to 6,592 s each on 4 vCPUs (AMD EPYC, Intel Xeon).", "r²SCAN relaxation, 128 runs (165 atoms): 144 to 1,420 s each on 16 vCPUs (AMD EPYC, Intel Xeon).", "HSE06 single point, 4 runs (165 atoms): 436 to 690 s each on 16 vCPUs (AMD EPYC, Intel Xeon)."]}